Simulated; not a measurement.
{"formula": "NaIn(BF4)2", "space_group": "P-3", "property": "effective masses", "method": {"name": "r²SCAN without spin–orbit coupling or phonons, as the bare bands' conductivity masses, averaged over each edge's carriers at 300 K", "program": "The DFT code and BoltzTraP2 26.3.1", "known_error": "We have no test on bands as narrow as its holes', whose masses depend strongly on the functional, and whose real carriers often hop as small polarons, while in our tests the electrons' masses of 12 semiconductors were 8% off HSE06's."}, "notes": ["A carrier's mass is the harmonic mean over directions.", "The distance to the next band is the least at one k-point, among the states within 0.1 eV of the edge.", "Spin–orbit coupling on its heavy atoms can change the masses markedly.", "Values are capped at 50 mₑ. A heavier mass is only rough, and the interpolation's noise can make it far too light.", "Coordinates of k are in the reciprocal axes of the conventional cell.", "The remaining notes are on the crystal's structure and ground state.", "The gap of a halide in r²SCAN is typically 25 to 35% too narrow, by our tests."], "values": {"electron_mass_mₑ": 1.0, "electron_masses_by_direction_mₑ": {"in the ab plane": 1.0, "along c": 1.1}, "electron_density_of_states_mass_mₑ": 1.1, "effective_density_of_conduction_states_at_300_K_per_cm3": 3e+19, "conduction_bottom_at": "A", "distance_to_the_next_conduction_band_eV": 0.91, "hole_mass_mₑ": 5.7, "hole_masses_by_direction_mₑ": {"in the ab plane": 3.8, "along c": "over 50"}, "hole_density_of_states_mass_mₑ": 11, "effective_density_of_valence_states_at_300_K_per_cm3": 9.5e+20, "valence_top_at": "near k = (0.65, −0.34, 0.22)", "distance_to_the_next_valence_band_eV": 2.47}, "structure": {"cell": {"a": 5.09, "c": 7.946}, "sites": [["Na", "1a", 0, 0, 0], ["In", "1b", 0, 0, 0.5], ["B", "2d", "1/3", "2/3", 0.2403], ["F", "2d", "1/3", "2/3", 0.4178], ["F", "6g", 0.1064, 0.3829, 0.1833]], "relaxed_in": "r²SCAN", "starting_structure": "a calculated one from the Alexandria database"}, "ground_state": {"method": "r²SCAN", "program": "dft", "energy_above_hull_meV_per_atom": 8, "magnetic_order": "none"}, "notes_on_the_results": {"notes": ["Holes, whose edge lies at a point near k = (0.65, −0.34, 0.22): 3.80 mₑ in the ab plane and 350 along c, with a harmonic mean of 5.67. Their density-of-states mass, with all bands and valleys, is 11.3 mₑ. At the edge's own wavevector, the next band lies 2.63 eV lower. Among the states within 0.1 eV of the edge, that vertical distance falls to about 2.47 eV."]}, "run_times": {"this_property": ["r²SCAN single point with band energies, 3 runs (12 atoms, 75 k-points): from 6 s (bands at 1 k-point) to 10 s (bands at 23 k-points) on 4 vCPUs (Intel Xeon), summing to 26 s.", "r²SCAN single point with band energies, 3 runs (12 atoms, 75 k-points): from 7 s (bands at 320 k-points) to 11 s (bands at 282 k-points) on 16 vCPUs (Intel Xeon), summing to 27 s.", "BoltzTraP2, band interpolation and Boltzmann transport (12 atoms, 2 bands, 333 irreducible k-points): 8 s on 4 vCPUs (AMD EPYC).", "Together these used 9.5 vCPU-minutes."]}}